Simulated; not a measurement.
{"material": "amorphous SiO₂/largely crystalline HfO₂ with an oxide layer of 75% Gd and 25% Sr", "family": "dipole layers between amorphous silica and largely crystalline hafnia", "design": {"dopant": "Sr", "codopant": "Gd", "share": 75}, "added_cations_1e14_per_cm2": {"Gd": 5.44, "Sr": 1.81}, "method": "Learned potentials made this structure. NEP89 quenched the two films, and PET-MAD relaxed them, and then, with every mass set to 25 u, melted the middle of the stack at 5000 K, held it at 3200 K for 4.5 ps, cooled it to 1400 K in 9 ps and then to 100 K, and relaxed it. r²SCAN in VASP at 420 eV (PAW, Γ point, dipole correction) then relaxed it for up to 12 steps, towards 0.12 eV/Å. Atoms tagged 0 stayed where the potentials put them, and those tagged 2 moved as one body. A threshold shift is the vacuum step of a blank, which is the same stack with a layer of HfO₂, less this stack's. The learned potential is poor for open 4f shells, so it melted Y in place of Gd, and only the DFT relaxation tells the two apart. There Gd is trivalent, with its 4f electrons held in the core, so their levels are left out of the gap. Our DFT code has no PAW file of Eu, Gd or Yb with 4f in the core, so VASP calculated these cells. The undoped ones are our DFT code's.", "check_against_measurements": "This method missed its check: for six elements, differences between mean shifts were 0.32 V off, where 0.25 was allowed and predicting no change gives 0.44. That supports a large change's direction, and not its size. The other quantities are unchecked. Measured with Gd alone, in other stacks: about −0.35 V from a cap of unknown dose, though +0.11 V without the gate's silicon overlayer (Caraveo-Frescas et al., Applied Physics Letters, 2012). Measured with Sr alone, in other stacks: the most negative of five caps of unknown dose (Kirsch et al., Applied Physics Letters, 2008), whose shifts were 0.25 to 0.6 V in size (Sivasubramani et al., VLSI Symposium 2007).", "limits": "There is no silicon channel, gate metal or fixed charge, and the layer was put at the interface by hand. The potentials have no explicit long-range electrostatics. PET-MAD's energies favour large dipoles more than r²SCAN's do, so it probably exaggerates differences between layers. The slab's free faces can set its gap. The melt's height is fixed by an assumed volume for each oxide, which the added thickness mostly repeats.", "note": "This is one small glass. Its step scatters from glass to glass by 0.6 to 1.2 V, depending on the layer, so only the mean of many is a prediction. A state's shares are of its weight inside VASP's PAW spheres, and another division would give other shares.", "zero_of_the_shifts": "The blank only adds HfO₂ to HfO₂, which should shift nothing, yet its vacuum step lies 0.26 ± 0.05 V from that of the stack with no layer, for an unknown cause. So the zero of these shifts is unsure by about that much, and those from the blank were mostly more negative than the measured ones.", "threshold_shift_of_all_cells_V": {"mean": -0.618, "standard_error": 0.074, "cells": 128, "mean_from_the_stack_with_no_layer": -0.353}, "r2SCAN": {"vacuum_step_hafnia_less_silica_eV": 1.218, "slab_gap_eV": 3.117, "highest_filled_state_shares": {"O": 0.94, "Si": 0.0, "Hf": 0.06, "Gd": 0.0, "Sr": 0.0}, "lowest_empty_state_shares": {"O": 0.45, "Si": 0.24, "Hf": 0.09, "Gd": 0.21, "Sr": 0.01}, "threshold_shift_V": -1.992, "largest_force_left_eV_per_angstrom": 0.118, "dopants": {"Gd": {"effective_coordination_number": 5.2, "oxygen_bond_angstrom": 2.303, "share_of_its_oxygens_on_Si": 0.4, "share_of_its_oxygens_on_Hf": 0.68}, "Sr": {"effective_coordination_number": 6.65, "oxygen_bond_angstrom": 2.547, "share_of_its_oxygens_on_Si": 0.67, "share_of_its_oxygens_on_Hf": 0.42}}, "Si_O_Si_bridges": 42, "oxygens_on_one_Si": 12, "O_O_bonds": 0}, "structure_from_the_learned_potentials": {"cell_angstrom": [10.5, 10.5, 29.0], "elements": "O O O O O O Si O O O O Si O Si O O O O O O Si Si O O O Si O O Si Si O O Si O O O Si Si O O O Si O Si O Si O O O O O Si Si Si O O Si Si O Si O Si O Si O O O Si O O O Si O O O Hf O O O Hf Hf Hf O O O Hf Hf O O O O O O O O O O O Hf O O Hf O Hf O Hf O O Hf Hf O O Hf O O Hf Hf Hf O O O O O Hf Hf Hf O O O O O O Hf O O O Hf Hf O O Hf Hf O O Gd O Gd Gd Gd O O O O O Gd O Sr O O Gd Sr O O", "tags": "1000110101101101010001000110101111010011010010111001100011011011001000101211222212112122121222211111122121122121211221122221211112122112111222121111111111111111111", "positions_angstrom": [[7.315, 4.684, 12.178], [0.661, 9.747, 8.051], [6.392, 0.08, 5.786], [7.056, 6.276, 7.676], [9.483, 1.458, 11.844], [6.622, 4.413, 9.591], [3.548, 4.322, 8.298], [5.713, 8.624, 15.787], [1.014, 5.761, 5.428], [0.845, 0.992, 10.069], [7.182, 6.603, 20.275], [2.032, 4.522, 5.727], [9.93, 8.905, 12.253], [6.663, 9.623, 9.787], [0.21, 8.219, 5.933], [8.783, 2.162, 9.351], [8.786, 9.761, 6.776], [3.67, 5.344, 9.54], [6.623, 9.384, 8.201], [3.448, 2.837, 8.946], [7.683, 5.137, 8.607], [5.031, 0.186, 11.916], [4.848, 4.446, 7.329], [6.923, 8.059, 5.851], [3.56, 4.6, 5.076], [10.416, 6.026, 9.39], [4.909, 3.904, 11.514], [0.083, 6.417, 7.84], [1.565, 10.244, 9.319], [8.781, 2.547, 7.801], [6.502, 8.185, 10.578], [2.591, 4.961, 11.957], [0.75, 8.334, 11.538], [0.192, 7.201, 10.449], [0.452, 0.403, 5.673], [10.479, 5.09, 12.557], [10.4, 6.648, 6.23], [6.131, 1.59, 6.354], [0.737, 4.745, 9.976], [6.621, 7.636, 13.082], [1.228, 3.154, 5.278], [1.046, 4.453, 11.583], [7.602, 1.926, 6.913], [0.953, 1.858, 6.239], [1.717, 9.155, 10.489], [5.069, 4.354, 5.722], [8.798, 5.791, 9.612], [5.485, 0.069, 10.352], [7.02, 2.276, 11.169], [2.431, 1.623, 6.849], [10.278, 2.245, 7.294], [0.651, 1.39, 11.627], [8.318, 1.412, 10.692], [3.51, 1.493, 8.041], [5.62, 2.829, 5.402], [5.017, 1.381, 7.507], [5.572, 7.833, 11.896], [6.529, 3.818, 11.11], [8.871, 6.285, 5.743], [3.947, 5.203, 11.124], [1.262, 2.865, 11.828], [7.275, 6.494, 6.085], [4.702, 6.523, 11.621], [7.08, 5.916, 18.844], [2.263, 4.556, 7.339], [8.531, 4.134, 7.669], [8.016, 10.372, 10.286], [10.399, 9.663, 6.606], [6.222, 5.468, 5.33], [3.064, 0.186, 8.85], [5.997, 6.871, 18.04], [7.186, 9.444, 6.666], [4.576, 9.072, 12.24], [3.982, 10.232, 23.912], [1.297, 9.021, 18.907], [10.405, 5.749, 18.371], [9.219, 2.586, 21.911], [7.479, 7.792, 23.867], [7.485, 10.235, 23.915], [5.73, 3.833, 23.495], [4.623, 7.024, 16.434], [7.481, 1.175, 22.39], [9.105, 1.311, 17.908], [5.598, 2.168, 17.676], [3.98, 2.54, 23.862], [2.247, 1.219, 16.075], [3.985, 6.42, 22.389], [9.232, 0.056, 22.101], [4.035, 6.562, 20.316], [3.979, 4.983, 23.92], [7.42, 1.523, 20.16], [2.225, 2.579, 21.91], [0.485, 4.979, 23.924], [9.227, 7.833, 21.909], [5.734, 0.057, 22.098], [0.357, 1.7, 15.578], [1.726, 7.789, 12.695], [3.801, 0.706, 14.828], [9.516, 2.748, 16.659], [2.721, 3.124, 15.324], [9.836, 3.7, 18.745], [5.734, 9.085, 23.487], [5.728, 2.583, 21.907], [2.312, 4.092, 17.188], [7.48, 4.984, 23.924], [9.423, 2.044, 19.709], [8.465, 6.061, 18.062], [0.475, 2.537, 23.865], [9.229, 3.834, 23.499], [5.752, 2.469, 19.69], [5.733, 5.304, 22.105], [4.1, 1.429, 20.114], [7.482, 6.423, 22.395], [3.406, 7.672, 17.92], [8.73, 6.314, 14.415], [2.236, 9.082, 23.487], [0.486, 6.417, 22.392], [2.427, 0.271, 19.413], [2.862, 10.387, 17.46], [2.241, 7.829, 21.903], [7.474, 2.541, 23.867], [3.989, 7.79, 23.86], [9.233, 5.307, 22.112], [1.828, 8.589, 16.946], [3.982, 1.171, 22.387], [2.286, 7.392, 19.782], [0.598, 1.098, 20.189], [3.569, 9.28, 20.061], [0.416, 4.442, 16.515], [0.49, 7.788, 23.859], [4.137, 4.965, 16.804], [2.233, 5.301, 22.102], [9.233, 9.086, 23.492], [1.987, 5.472, 18.552], [0.441, 6.55, 20.173], [0.483, 10.228, 23.918], [5.875, 3.892, 16.734], [7.318, 7.654, 14.951], [5.779, 3.045, 14.836], [2.23, 0.053, 22.098], [0.481, 1.169, 22.392], [2.231, 3.833, 23.495], [2.186, 2.268, 17.886], [5.734, 7.832, 21.903], [5.38, 8.127, 19.807], [1.158, 0.465, 12.832], [9.844, 0.204, 14.22], [7.718, 4.298, 14.3], [3.962, 2.599, 13.635], [8.146, 9.502, 14.955], [7.874, 3.926, 16.453], [6.13, 0.525, 13.044], [6.398, 4.373, 18.859], [0.427, 7.176, 16.955], [6.495, 0.591, 15.147], [6.197, 5.884, 15.433], [8.648, 6.786, 11.922], [8.374, 1.879, 14.913], [1.27, 9.82, 15.354], [2.763, 9.452, 13.7], [0.717, 6.275, 14.599], [3.71, 1.033, 12.1], [2.984, 7.691, 15.34]]}, "structure_after_r2SCAN": {"cell_angstrom": [10.5, 10.5, 29.0], "elements": "O O O O O O Si O O O O Si O Si O O O O O O Si Si O O O Si O O Si Si O O Si O O O Si Si O O O Si O Si O Si O O O O O Si Si Si O O Si Si O Si O Si O Si O O O Si O O O Si O O O Hf O O O Hf Hf Hf O O O Hf Hf O O O O O O O O O O O Hf O O Hf O Hf O Hf O O Hf Hf O O Hf O O Hf Hf Hf O O O O O Hf Hf Hf O O O O O O Hf O O O Hf Hf O O Hf Hf O O Gd O Gd Gd Gd O O O O O Gd O Sr O O Gd Sr O O", "tags": "1000110101101101010001000110101111010011010010111001100011011011001000101211222212112122121222211111122121122121211221122221211112122112111222121111111111111111111", "positions_angstrom": [[7.227, 4.764, 12.095], [0.661, 9.747, 8.051], [6.392, 0.08, 5.786], [7.056, 6.276, 7.676], [9.423, 1.488, 11.818], [6.583, 4.398, 9.526], [3.548, 4.322, 8.298], [5.398, 8.663, 15.621], [1.014, 5.761, 5.428], [0.827, 1.012, 10.064], [6.883, 6.68, 20.179], [2.032, 4.522, 5.727], [9.814, 8.983, 12.157], [6.593, 9.652, 9.784], [0.21, 8.219, 5.933], [8.765, 2.17, 9.345], [8.786, 9.761, 6.776], [3.624, 5.376, 9.511], [6.623, 9.384, 8.201], [3.448, 2.837, 8.946], [7.683, 5.137, 8.607], [4.882, 0.239, 11.843], [4.848, 4.446, 7.329], [6.923, 8.059, 5.851], [3.56, 4.6, 5.076], [10.384, 6.048, 9.395], [4.843, 3.936, 11.44], [0.083, 6.417, 7.84], [1.557, 10.26, 9.33], [8.781, 2.547, 7.801], [6.407, 8.213, 10.553], [2.529, 4.966, 11.938], [0.659, 8.377, 11.515], [0.128, 7.25, 10.412], [0.452, 0.403, 5.673], [10.382, 5.146, 12.504], [10.4, 6.648, 6.23], [6.131, 1.59, 6.354], [0.708, 4.766, 9.96], [6.489, 7.702, 13.062], [1.228, 3.154, 5.278], [0.972, 4.483, 11.578], [7.602, 1.926, 6.913], [0.953, 1.858, 6.239], [1.682, 9.166, 10.49], [5.069, 4.354, 5.722], [8.77, 5.803, 9.613], [5.408, 0.117, 10.292], [6.964, 2.314, 11.143], [2.431, 1.623, 6.849], [10.278, 2.245, 7.294], [0.597, 1.404, 11.627], [8.255, 1.441, 10.683], [3.51, 1.493, 8.041], [5.62, 2.829, 5.402], [5.017, 1.381, 7.507], [5.459, 7.887, 11.868], [6.459, 3.851, 11.061], [8.871, 6.285, 5.743], [3.878, 5.237, 11.102], [1.173, 2.897, 11.84], [7.275, 6.494, 6.085], [4.598, 6.566, 11.607], [6.789, 6.0, 18.754], [2.263, 4.556, 7.339], [8.531, 4.134, 7.669], [7.94, 10.404, 10.283], [10.399, 9.663, 6.606], [6.222, 5.468, 5.33], [3.064, 0.186, 8.85], [5.734, 6.973, 17.927], [7.186, 9.444, 6.666], [4.44, 9.12, 12.146], [3.653, 10.311, 23.796], [0.992, 9.106, 18.834], [10.116, 5.814, 18.302], [8.889, 2.664, 21.794], [7.149, 7.871, 23.75], [7.155, 10.314, 23.798], [5.4, 3.912, 23.378], [4.347, 7.071, 16.381], [7.152, 1.254, 22.273], [8.787, 1.382, 17.841], [5.3, 2.248, 17.598], [3.65, 2.618, 23.745], [2.028, 1.3, 16.043], [3.655, 6.498, 22.272], [8.902, 0.134, 21.984], [3.73, 6.663, 20.212], [3.649, 5.061, 23.804], [7.084, 1.628, 20.059], [1.895, 2.658, 21.793], [0.155, 5.058, 23.808], [8.897, 7.912, 21.793], [5.404, 0.135, 21.981], [0.123, 1.745, 15.599], [1.569, 7.795, 12.696], [3.611, 0.808, 14.801], [9.26, 2.815, 16.631], [2.441, 3.204, 15.261], [9.555, 3.759, 18.677], [5.404, 9.163, 23.37], [5.398, 2.662, 21.79], [2.036, 4.183, 17.112], [7.15, 5.063, 23.808], [9.092, 2.119, 19.643], [8.177, 6.115, 17.964], [0.145, 2.616, 23.749], [8.899, 3.913, 23.383], [5.42, 2.565, 19.627], [5.404, 5.382, 21.988], [3.79, 1.496, 20.014], [7.152, 6.501, 22.278], [3.155, 7.779, 17.852], [8.514, 6.39, 14.384], [1.906, 9.16, 23.371], [0.156, 6.495, 22.276], [2.102, 0.35, 19.383], [2.581, 10.474, 17.44], [1.911, 7.907, 21.786], [7.144, 2.62, 23.751], [3.659, 7.869, 23.744], [8.903, 5.386, 21.996], [1.564, 8.675, 16.925], [3.652, 1.249, 22.271], [1.987, 7.475, 19.714], [0.26, 1.17, 20.087], [3.224, 9.354, 19.998], [0.133, 4.51, 16.452], [0.16, 7.866, 23.742], [3.865, 5.046, 16.714], [1.903, 5.38, 21.986], [8.903, 9.165, 23.376], [1.702, 5.556, 18.461], [0.127, 6.629, 20.062], [0.153, 10.307, 23.801], [5.605, 3.958, 16.677], [7.091, 7.694, 14.963], [5.533, 3.125, 14.765], [1.9, 0.132, 21.982], [0.151, 1.248, 22.275], [1.901, 3.912, 23.378], [1.928, 2.378, 17.817], [5.404, 7.911, 21.786], [5.088, 8.282, 19.705], [1.078, 0.489, 12.84], [9.649, 0.256, 14.213], [7.508, 4.321, 14.272], [3.703, 2.68, 13.559], [7.921, 9.542, 14.974], [7.589, 3.935, 16.443], [5.96, 0.567, 12.989], [6.073, 4.47, 18.77], [0.17, 7.258, 16.914], [6.246, 0.672, 15.135], [5.966, 5.944, 15.39], [8.545, 6.856, 11.93], [8.18, 1.982, 14.818], [1.084, 9.895, 15.319], [2.668, 9.425, 13.754], [0.49, 6.326, 14.607], [3.569, 1.101, 11.976], [2.7, 7.702, 15.305]]}, "run_times": ["melt and quench of 2 cells with the learned potential PET-MAD, 64 runs (163 atoms): 2,127 to 6,183 s each on 4 vCPUs (AMD EPYC, Intel Xeon).", "r²SCAN relaxation in VASP, 128 runs (163 atoms): 764 to 6,133 s each on 16 vCPUs (AMD EPYC, Intel Xeon).", "HSE06 single point in VASP, 4 runs (163 atoms): 1,410 to 1,821 s each on 16 vCPUs (AMD EPYC, Intel Xeon)."]}